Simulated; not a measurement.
{"material": "monolayer WSSe (S side down) on Td-WTe₂", "family": "contacts to monolayer semiconductors", "design": {"channel": "S-down-WSSe", "contact": "Td-WTe2", "face": null}, "system": "monolayer WSSe (S side down) on Td-WTe₂", "channel": "WSSe (S side down)", "contact": "Td-WTe₂", "contact_structure": "Td, of 1T′ sheets", "contact_face": "(001)", "method": "One unstrained sheet on a slab of the contact, relaxed in r²SCAN+rVV10 by our DFT code, with 0.1 eV of Gaussian smearing, from a structure that the learned potential PET-MAD had chosen and relaxed. The free sheet's HSE06 band edges, with spin–orbit shifts from r²SCAN in VASP, are placed by the electrostatic potential at the sheet's innermost atoms. The values are the cells' weighted mean.", "check_against_measurements": {"summary": "Against published spectra of 18 monolayers on clean conductors (such as those of Bruix et al.), hole barriers were 0.20 eV off (root mean square, and 0.64 at worst), and the change from one channel to another 0.13 eV off, while three monolayer transistors' electron barriers (Xing et al. and Liu et al.) were 0.16 to 0.63 eV under the calculated ones. The change from one contact to another is much less sure: in those spectra it was 0.23 eV off, no better than predicting no change (0.20), and in devices, mostly of thicker flakes that were calculated as one sheet, it was 0.34 eV off against 0.42, a gain that rests on one laboratory's series, with only 5 of 14 large calculated changes measured at half their size or more. One more measured contact gave no result, as its relaxation didn't settle. A later comparison, with one spectrum each of MoSSe, WSSe, PtTe₂, phosphorene, arsenene and PbI₂ (such as that of Sakano et al.), was worse: their hole barriers were 0.38 eV off (0.73 for phosphorene), and a change of channel 0.41 eV, against 0.73 for predicting none. Beyond those, only the dichalcogenides of Mo and W, PtSe₂, InSe and GaSe were compared. The other properties, the metallic compounds and most of the other contacts weren't.", "properties": {"electron barrier": {"bar": "missed, with an error of 0.23 eV in a change of contact in spectra, against 0.20 for predicting no change, though it met the bar in devices and, over all the spectra, for a change of channel", "least_change_taken_as_resolved": "0.45 eV"}, "hole barrier": {"bar": "missed, with an error of 0.23 eV in a change of contact in spectra, against 0.20 for predicting no change, though it met the bar in devices and, over all the spectra, for a change of channel", "least_change_taken_as_resolved": "0.45 eV"}}, "failed": {"a barrier's change between two contacts, against spectra": "an error in a change of 0.23 eV, against a bar of 0.40 and 0.20 for predicting no change, though it beat that against devices"}}, "limits": "This is an ideal, clean and static contact to an undoped sheet, unlike a metal that is evaporated straight onto one. The free sheet's edges are moved rigidly, which leaves out the contact's screening of the gap and the mixing of their states. Barriers read from transistors can be far lower. Only pure Fe, Co and Ni have spin, and no charge density wave is looked for, though a contact's free top layer can relax into one. The sheet can shift one thin slab's work function by up to about 0.3 eV.", "notes": ["its edges are moved with the potential at its middle, so once carriers enter a band that lies on one side, the barriers can be off by about 0.3 eV"], "definitions": "The electron barrier is the sheet's conduction edge less the Fermi level, and the hole barrier the Fermi level less its valence edge. The spacing is between the two facing planes of atoms. The work of separation parts the two without letting either relax.", "free_sheet": {"structure": "Janus 2H", "lattice_A": [3.233, 3.233], "ionisation_energy_eV": 5.964, "electron_affinity_eV": 4.034}, "values": {"electron_barrier_eV": 0.57, "hole_barrier_eV": 1.36, "work_function_of_slab_underside_eV": 4.488, "vacuum_level_change_on_adding_sheet_eV": -0.588, "rigid_work_of_separation_J_per_m2": 0.272, "spacing_between_outer_planes_A": 3.416}, "cells": [{"contact_thickness": "2 layers", "contact_strains": [0.0301, -0.0397], "area_A2": 108.62, "weight": 0.76, "values": {"electron_barrier_eV": 0.523, "hole_barrier_eV": 1.407, "work_function_of_slab_underside_eV": 4.428, "vacuum_level_change_on_adding_sheet_eV": -0.575, "rigid_work_of_separation_J_per_m2": 0.274, "spacing_between_outer_planes_A": 3.411}, "largest_force_eV_per_A": 0.04, "structure_from_learned_potential": {"cell_A": [[-6.466, 0.0, 0.0], [0.0, -16.799, 0.0], [0.0, 0.0, 32.415]], "symbols": ["W", "S", "Se", "W", "S", "Se", "W", "S", "Se", "W", "S", "Se", "W", "S", "Se", "W", "S", "Se", "W", "S", "Se", "W", "S", "Se", "W", "S", "Se", "W", "S", "Se", "W", "S", "Se", "W", "S", "Se", "Te", "Te", "Te", "Te", "Te", "Te", "Te", "Te", "Te", "Te", "W", "W", "W", "W", "W", "W", "W", "W", "W", "W", "Te", "Te", "Te", "Te", "Te", "Te", "Te", "Te", "Te", "Te", "Te", "Te", "Te", "Te", "Te", "Te", "Te", "Te", "Te", "Te", "W", "W", "W", "W", "W", "W", "W", "W", "W", "W", "Te", "Te", "Te", "Te", "Te", "Te", "Te", "Te", "Te", "Te"], "positions_A": [[-9.713, -16.936, 23.675], [-9.716, -15.069, 22.144], [-9.714, -15.068, 25.369], [-6.481, -16.937, 23.676], [-6.481, -15.071, 22.146], [-6.481, -15.067, 25.368], [-8.099, -14.134, 23.672], [-8.093, -12.259, 22.153], [-8.097, -12.276, 25.38], [-9.713, -11.333, 23.689], [-9.716, -9.46, 22.173], [-9.714, -9.479, 25.403], [-4.865, -14.134, 23.673], [-4.86, -12.257, 22.157], [-4.864, -12.275, 25.38], [-6.482, -11.333, 23.69], [-6.485, -9.452, 22.185], [-6.483, -9.476, 25.402], [-8.103, -8.532, 23.711], [-8.097, -6.668, 22.184], [-8.099, -6.67, 25.414], [-9.712, -5.734, 23.714], [-9.716, -3.878, 22.172], [-9.714, -3.86, 25.402], [-4.864, -8.535, 23.713], [-4.857, -6.668, 22.194], [-4.863, -6.669, 25.413], [-6.484, -5.74, 23.717], [-6.485, -3.886, 22.185], [-6.484, -3.861, 25.401], [-8.102, -2.936, 23.696], [-8.092, -1.08, 22.151], [-8.097, -1.06, 25.378], [-4.865, -2.939, 23.698], [-4.861, -1.085, 22.156], [-4.863, -1.06, 25.378], [0.593, -0.005, 18.72], [0.616, -3.356, 18.714], [0.575, -6.729, 18.722], [0.613, -10.1, 18.714], [0.594, -13.451, 18.718], [-2.65, -15.128, 18.13], [-2.652, -1.684, 18.135], [-2.648, -5.052, 18.139], [-2.65, -8.402, 18.138], [-2.653, -11.771, 18.135], [-5.186, -15.128, 16.721], [-5.183, -1.678, 16.718], [-5.186, -5.054, 16.726], [-5.187, -8.402, 16.726], [-5.185, -11.776, 16.718], [-1.035, -0.008, 16.545], [-1.033, -3.369, 16.552], [-1.038, -6.73, 16.545], [-1.035, -10.091, 16.552], [-1.036, -13.451, 16.545], [-3.566, -0.005, 15.139], [-3.567, -3.369, 15.15], [-3.571, -6.728, 15.143], [-3.568, -10.087, 15.149], [-3.567, -13.451, 15.14], [-0.353, -15.13, 14.551], [-0.356, -1.692, 14.553], [-0.353, -5.049, 14.555], [-0.354, -8.413, 14.555], [-0.358, -11.77, 14.553], [-4.472, -15.119, 11.17], [-4.472, -1.68, 11.17], [-4.472, -5.04, 11.17], [-4.472, -8.4, 11.17], [-4.472, -11.759, 11.17], [-1.202, 0.0, 10.579], [-1.202, -3.36, 10.579], [-1.202, -6.72, 10.579], [-1.202, -10.08, 10.579], [-1.202, -13.439, 10.579], [-5.108, 0.0, 9.166], [-5.108, -3.36, 9.166], [-5.108, -6.72, 9.166], [-5.108, -10.08, 9.166], [-5.108, -13.439, 9.166], [-2.81, -15.119, 9.001], [-2.81, -1.68, 9.001], [-2.81, -5.04, 9.001], [-2.81, -8.4, 9.001], [-2.81, -11.759, 9.001], [-0.25, -15.119, 7.582], [-0.25, -1.68, 7.582], [-0.25, -5.04, 7.582], [-0.25, -8.4, 7.582], [-0.25, -11.759, 7.582], [-3.441, 0.0, 7.0], [-3.441, -3.36, 7.0], [-3.441, -6.72, 7.0], [-3.441, -10.08, 7.0], [-3.441, -13.439, 7.0]]}, "structure_after_dft": {"cell_A": [[-6.466, 0.0, 0.0], [0.0, -16.799, 0.0], [0.0, 0.0, 32.415]], "symbols": ["W", "S", "Se", "W", "S", "Se", "W", "S", "Se", "W", "S", "Se", "W", "S", "Se", "W", "S", "Se", "W", "S", "Se", "W", "S", "Se", "W", "S", "Se", "W", "S", "Se", "W", "S", "Se", "W", "S", "Se", "Te", "Te", "Te", "Te", "Te", "Te", "Te", "Te", "Te", "Te", "W", "W", "W", "W", "W", "W", "W", "W", "W", "W", "Te", "Te", "Te", "Te", "Te", "Te", "Te", "Te", "Te", "Te", "Te", "Te", "Te", "Te", "Te", "Te", "Te", "Te", "Te", "Te", "W", "W", "W", "W", "W", "W", "W", "W", "W", "W", "Te", "Te", "Te", "Te", "Te", "Te", "Te", "Te", "Te", "Te"], "positions_A": [[-9.711, -16.933, 23.551], [-9.717, -15.068, 22.013], [-9.715, -15.063, 25.243], [-6.479, -16.936, 23.552], [-6.483, -15.07, 22.02], [-6.481, -15.064, 25.242], [-8.1, -14.131, 23.545], [-8.095, -12.253, 22.025], [-8.095, -12.277, 25.258], [-9.71, -11.329, 23.569], [-9.714, -9.452, 22.054], [-9.714, -9.481, 25.291], [-4.864, -14.13, 23.545], [-4.859, -12.247, 22.03], [-4.863, -12.275, 25.256], [-6.481, -11.33, 23.569], [-6.487, -9.441, 22.075], [-6.482, -9.478, 25.289], [-8.104, -8.528, 23.602], [-8.098, -6.664, 22.069], [-8.097, -6.668, 25.308], [-9.708, -5.729, 23.607], [-9.715, -3.878, 22.054], [-9.713, -3.854, 25.292], [-4.861, -8.532, 23.602], [-4.854, -6.663, 22.085], [-4.86, -6.668, 25.306], [-6.481, -5.74, 23.61], [-6.486, -3.888, 22.078], [-6.483, -3.857, 25.291], [-8.101, -2.933, 23.583], [-8.094, -1.081, 22.026], [-8.096, -1.052, 25.259], [-4.863, -2.939, 23.585], [-4.86, -1.088, 22.033], [-4.862, -1.054, 25.258], [0.506, -0.003, 18.638], [0.527, -3.352, 18.63], [0.492, -6.724, 18.638], [0.525, -10.098, 18.633], [0.511, -13.445, 18.639], [-2.79, -15.125, 18.051], [-2.796, -1.68, 18.056], [-2.791, -5.047, 18.058], [-2.791, -8.401, 18.059], [-2.796, -11.767, 18.057], [-5.305, -15.124, 16.644], [-5.301, -1.675, 16.636], [-5.304, -5.045, 16.646], [-5.305, -8.405, 16.648], [-5.301, -11.772, 16.637], [-1.154, -0.006, 16.483], [-1.155, -3.36, 16.489], [-1.157, -6.724, 16.483], [-1.154, -10.089, 16.49], [-1.154, -13.442, 16.485], [-3.661, -0.001, 15.081], [-3.661, -3.364, 15.087], [-3.666, -6.725, 15.088], [-3.661, -10.084, 15.088], [-3.66, -13.447, 15.083], [-0.51, -15.123, 14.486], [-0.514, -1.685, 14.484], [-0.511, -5.042, 14.489], [-0.51, -8.407, 14.49], [-0.514, -11.764, 14.485], [-4.472, -15.119, 11.385], [-4.472, -1.68, 11.385], [-4.472, -5.04, 11.385], [-4.472, -8.4, 11.385], [-4.472, -11.759, 11.385], [-1.202, 0.0, 10.779], [-1.202, -3.36, 10.779], [-1.202, -6.72, 10.779], [-1.202, -10.08, 10.779], [-1.202, -13.439, 10.779], [-5.108, 0.0, 9.387], [-5.108, -3.36, 9.387], [-5.108, -6.72, 9.387], [-5.108, -10.08, 9.387], [-5.108, -13.439, 9.387], [-2.81, -15.119, 9.214], [-2.81, -1.68, 9.214], [-2.81, -5.04, 9.214], [-2.81, -8.4, 9.214], [-2.81, -11.759, 9.214], [-0.25, -15.119, 7.816], [-0.25, -1.68, 7.816], [-0.25, -5.04, 7.816], [-0.25, -8.4, 7.816], [-0.25, -11.759, 7.816], [-3.441, 0.0, 7.22], [-3.441, -3.36, 7.22], [-3.441, -6.72, 7.22], [-3.441, -10.08, 7.22], [-3.441, -13.439, 7.22]]}}, {"contact_thickness": "2 layers", "contact_strains": [0.0301, 0.0003], "area_A2": 181.04, "weight": 0.24, "values": {"electron_barrier_eV": 0.718, "hole_barrier_eV": 1.212, "work_function_of_slab_underside_eV": 4.676, "vacuum_level_change_on_adding_sheet_eV": -0.629, "rigid_work_of_separation_J_per_m2": 0.265, "spacing_between_outer_planes_A": 3.431}, "largest_force_eV_per_A": 0.02, "structure_from_learned_potential": {"cell_A": [[-6.466, 0.0, 0.0], [0.0, -27.999, 0.0], [0.0, 0.0, 32.067]], "symbols": ["W", "S", "Se", "W", "S", "Se", "W", "S", "Se", "W", "S", "Se", "W", "S", "Se", "W", "S", "Se", "W", "S", "Se", "W", "S", "Se", "W", "S", "Se", "W", "S", "Se", "W", "S", "Se", "W", "S", "Se", "W", "S", "Se", "W", "S", "Se", "W", "S", "Se", "W", "S", "Se", "W", "S", "Se", "W", "S", "Se", "W", "S", "Se", "W", "S", "Se", "Te", "Te", "Te", "Te", "Te", "Te", "Te", "Te", "Te", "Te", "Te", "Te", "Te", "Te", "Te", "Te", "W", "W", "W", "W", "W", "W", "W", "W", "W", "W", "W", "W", "W", "W", "W", "W", "Te", "Te", "Te", "Te", "Te", "Te", "Te", "Te", "Te", "Te", "Te", "Te", "Te", "Te", "Te", "Te", "Te", "Te", "Te", "Te", "Te", "Te", "Te", "Te", "Te", "Te", "Te", "Te", "Te", "Te", "Te", "Te", "W", "W", "W", "W", "W", "W", "W", "W", "W", "W", "W", "W", "W", "W", "W", "W", "Te", "Te", "Te", "Te", "Te", "Te", "Te", "Te", "Te", "Te", "Te", "Te", "Te", "Te", "Te", "Te"], "positions_A": [[-8.504, -51.34, 23.371], [-8.496, -49.479, 21.836], [-8.5, -49.473, 25.067], [-5.265, -51.346, 23.374], [-5.259, -49.484, 21.848], [-5.264, -49.474, 25.065], [-6.884, -48.547, 23.366], [-6.884, -46.689, 21.832], [-6.884, -46.672, 25.053], [-8.502, -45.743, 23.351], [-8.493, -43.877, 21.82], [-8.498, -43.877, 25.047], [-3.647, -48.542, 23.365], [-3.653, -46.68, 21.827], [-3.65, -46.67, 25.053], [-5.268, -45.744, 23.353], [-5.264, -43.877, 21.823], [-5.266, -43.876, 25.047], [-6.883, -42.942, 23.352], [-6.884, -41.067, 21.835], [-6.883, -41.08, 25.056], [-8.501, -40.141, 23.362], [-8.495, -38.277, 21.834], [-8.498, -38.279, 25.065], [-3.648, -42.943, 23.35], [-3.649, -41.075, 21.829], [-3.648, -41.083, 25.056], [-5.264, -40.144, 23.365], [-5.255, -38.276, 21.848], [-5.262, -38.278, 25.064], [-6.883, -37.347, 23.368], [-6.884, -35.491, 21.838], [-6.882, -35.472, 25.056], [-8.501, -34.544, 23.353], [-8.492, -32.682, 21.815], [-8.497, -32.672, 25.041], [-3.644, -37.342, 23.366], [-3.648, -35.483, 21.826], [-3.648, -35.471, 25.057], [-5.264, -34.547, 23.355], [-5.261, -32.688, 21.818], [-5.263, -32.672, 25.041], [-6.88, -31.745, 23.341], [-6.882, -29.874, 21.816], [-6.882, -29.878, 25.039], [-8.501, -28.943, 23.344], [-8.495, -27.071, 21.826], [-8.499, -27.085, 25.053], [-3.647, -31.744, 23.34], [-3.652, -29.876, 21.813], [-3.649, -29.88, 25.039], [-5.266, -28.942, 23.346], [-5.261, -27.065, 21.831], [-5.264, -27.083, 25.052], [-6.884, -26.144, 23.362], [-6.887, -24.271, 21.851], [-6.885, -24.281, 25.067], [-3.647, -26.141, 23.36], [-3.65, -24.274, 21.835], [-3.649, -24.282, 25.068], [0.286, -0.012, 18.428], [0.287, -3.466, 18.432], [0.361, -6.972, 18.357], [0.258, -10.487, 18.452], [0.364, -14.0, 18.371], [0.314, -17.499, 18.444], [0.286, -20.964, 18.441], [0.37, -24.492, 18.358], [-2.949, -26.258, 17.858], [-2.943, -1.738, 17.773], [-2.956, -5.214, 17.856], [-2.929, -8.753, 17.776], [-2.948, -12.219, 17.875], [-2.92, -15.761, 17.773], [-2.943, -19.242, 17.886], [-2.918, -22.716, 17.776], [-5.496, -26.327, 16.441], [-5.518, -1.742, 16.454], [-5.5, -5.143, 16.439], [-5.512, -8.827, 16.456], [-5.496, -12.156, 16.458], [-5.5, -15.826, 16.454], [-5.487, -19.237, 16.467], [-5.504, -22.644, 16.457], [-1.358, 0.081, 16.266], [-1.359, -3.563, 16.268], [-1.349, -6.894, 16.274], [-1.36, -10.578, 16.272], [-1.342, -13.892, 16.284], [-1.342, -17.595, 16.286], [-1.346, -20.889, 16.276], [-1.343, -24.585, 16.276], [-3.903, 0.003, 14.891], [-3.906, -3.481, 14.887], [-3.926, -6.973, 14.965], [-3.906, -10.498, 14.881], [-3.915, -13.971, 14.971], [-3.89, -17.519, 14.909], [-3.894, -20.957, 14.906], [-3.921, -24.5, 14.964], [-0.679, -26.241, 14.266], [-0.741, -1.741, 14.35], [-0.683, -5.238, 14.266], [-0.745, -8.734, 14.368], [-0.665, -12.244, 14.273], [-0.748, -15.74, 14.38], [-0.65, -19.238, 14.272], [-0.742, -22.74, 14.373], [-4.472, -26.249, 11.116], [-4.472, -1.75, 11.116], [-4.472, -5.25, 11.116], [-4.472, -8.75, 11.116], [-4.472, -12.249, 11.116], [-4.472, -15.749, 11.116], [-4.472, -19.249, 11.116], [-4.472, -22.749, 11.116], [-1.202, 0.0, 10.502], [-1.202, -3.5, 10.502], [-1.202, -7.0, 10.502], [-1.202, -10.499, 10.502], [-1.202, -13.999, 10.502], [-1.202, -17.499, 10.502], [-1.202, -20.999, 10.502], [-1.202, -24.499, 10.502], [-5.108, 0.0, 9.15], [-5.108, -3.5, 9.15], [-5.108, -7.0, 9.15], [-5.108, -10.499, 9.15], [-5.108, -13.999, 9.15], [-5.108, -17.499, 9.15], [-5.108, -20.999, 9.15], [-5.108, -24.499, 9.15], [-2.81, -26.249, 8.964], [-2.81, -1.75, 8.964], [-2.81, -5.25, 8.964], [-2.81, -8.75, 8.964], [-2.81, -12.249, 8.964], [-2.81, -15.749, 8.964], [-2.81, -19.249, 8.964], [-2.81, -22.749, 8.964], [-0.25, -26.249, 7.598], [-0.25, -1.75, 7.598], [-0.25, -5.25, 7.598], [-0.25, -8.75, 7.598], [-0.25, -12.249, 7.598], [-0.25, -15.749, 7.598], [-0.25, -19.249, 7.598], [-0.25, -22.749, 7.598], [-3.441, 0.0, 7.0], [-3.441, -3.5, 7.0], [-3.441, -7.0, 7.0], [-3.441, -10.499, 7.0], [-3.441, -13.999, 7.0], [-3.441, -17.499, 7.0], [-3.441, -20.999, 7.0], [-3.441, -24.499, 7.0]]}, "structure_after_dft": {"cell_A": [[-6.466, 0.0, 0.0], [0.0, -27.999, 0.0], [0.0, 0.0, 32.067]], "symbols": ["W", "S", "Se", "W", "S", "Se", "W", "S", "Se", "W", "S", "Se", "W", "S", "Se", "W", "S", "Se", "W", "S", "Se", "W", "S", "Se", "W", "S", "Se", "W", "S", "Se", "W", "S", "Se", "W", "S", "Se", "W", "S", "Se", "W", "S", "Se", "W", "S", "Se", "W", "S", "Se", "W", "S", "Se", "W", "S", "Se", "W", "S", "Se", "W", "S", "Se", "Te", "Te", "Te", "Te", "Te", "Te", "Te", "Te", "Te", "Te", "Te", "Te", "Te", "Te", "Te", "Te", "W", "W", "W", "W", "W", "W", "W", "W", "W", "W", "W", "W", "W", "W", "W", "W", "Te", "Te", "Te", "Te", "Te", "Te", "Te", "Te", "Te", "Te", "Te", "Te", "Te", "Te", "Te", "Te", "Te", "Te", "Te", "Te", "Te", "Te", "Te", "Te", "Te", "Te", "Te", "Te", "Te", "Te", "Te", "Te", "W", "W", "W", "W", "W", "W", "W", "W", "W", "W", "W", "W", "W", "W", "W", "W", "Te", "Te", "Te", "Te", "Te", "Te", "Te", "Te", "Te", "Te", "Te", "Te", "Te", "Te", "Te", "Te"], "positions_A": [[-8.503, -51.338, 23.328], [-8.496, -49.482, 21.78], [-8.496, -49.467, 25.018], [-5.262, -51.346, 23.329], [-5.255, -49.489, 21.797], [-5.26, -49.47, 25.017], [-6.879, -48.548, 23.313], [-6.883, -46.693, 21.771], [-6.881, -46.669, 24.994], [-8.499, -45.743, 23.29], [-8.493, -43.874, 21.757], [-8.494, -43.878, 24.989], [-3.643, -48.541, 23.312], [-3.651, -46.683, 21.762], [-3.648, -46.665, 24.995], [-5.265, -45.744, 23.291], [-5.26, -43.872, 21.76], [-5.263, -43.877, 24.987], [-6.88, -42.941, 23.293], [-6.886, -41.058, 21.785], [-6.882, -41.084, 25.006], [-8.502, -40.139, 23.316], [-8.496, -38.273, 21.786], [-8.496, -38.281, 25.024], [-3.644, -42.941, 23.293], [-3.649, -41.068, 21.772], [-3.648, -41.087, 25.007], [-5.262, -40.142, 23.316], [-5.253, -38.269, 21.805], [-5.26, -38.28, 25.023], [-6.881, -37.348, 23.328], [-6.888, -35.492, 21.799], [-6.883, -35.471, 25.015], [-8.501, -34.542, 23.31], [-8.494, -32.684, 21.76], [-8.495, -32.666, 24.994], [-3.641, -37.339, 23.327], [-3.649, -35.483, 21.778], [-3.648, -35.468, 25.016], [-5.264, -34.549, 23.311], [-5.26, -32.693, 21.767], [-5.262, -32.67, 24.992], [-6.879, -31.745, 23.289], [-6.883, -29.873, 21.761], [-6.881, -29.878, 24.986], [-8.5, -28.942, 23.292], [-8.495, -27.068, 21.771], [-8.496, -27.088, 25.006], [-3.645, -31.743, 23.289], [-3.651, -29.875, 21.756], [-3.649, -29.878, 24.988], [-5.264, -28.941, 23.292], [-5.257, -27.058, 21.782], [-5.262, -27.085, 25.005], [-6.882, -26.144, 23.316], [-6.89, -24.269, 21.809], [-6.884, -24.281, 25.024], [-3.642, -26.14, 23.315], [-3.648, -24.273, 21.786], [-3.648, -24.282, 25.025], [0.295, -0.002, 18.348], [0.301, -3.494, 18.348], [0.322, -6.983, 18.344], [0.283, -10.497, 18.345], [0.315, -14.007, 18.348], [0.312, -17.488, 18.35], [0.286, -20.987, 18.346], [0.324, -24.5, 18.339], [-2.987, -26.248, 17.757], [-2.985, -1.745, 17.755], [-2.988, -5.242, 17.756], [-2.984, -8.748, 17.76], [-2.984, -12.243, 17.758], [-2.99, -15.746, 17.759], [-2.984, -19.246, 17.756], [-2.985, -22.739, 17.76], [-5.529, -26.256, 16.388], [-5.533, -1.746, 16.391], [-5.529, -5.238, 16.386], [-5.531, -8.744, 16.395], [-5.533, -12.249, 16.396], [-5.527, -15.749, 16.386], [-5.533, -19.239, 16.394], [-5.53, -22.738, 16.393], [-1.367, -0.001, 16.202], [-1.366, -3.491, 16.203], [-1.365, -6.993, 16.21], [-1.368, -10.497, 16.199], [-1.364, -14.0, 16.208], [-1.364, -17.492, 16.207], [-1.366, -20.992, 16.199], [-1.364, -24.494, 16.209], [-3.911, 0.001, 14.859], [-3.909, -3.492, 14.86], [-3.909, -6.996, 14.865], [-3.916, -10.497, 14.865], [-3.909, -13.995, 14.864], [-3.907, -17.496, 14.861], [-3.914, -20.992, 14.862], [-3.91, -24.494, 14.868], [-0.743, -26.244, 14.245], [-0.738, -1.746, 14.24], [-0.744, -5.245, 14.244], [-0.739, -8.742, 14.246], [-0.738, -12.249, 14.245], [-0.742, -15.745, 14.242], [-0.738, -19.241, 14.243], [-0.738, -22.746, 14.244], [-4.472, -26.249, 11.246], [-4.472, -1.75, 11.246], [-4.472, -5.25, 11.246], [-4.472, -8.75, 11.246], [-4.472, -12.249, 11.246], [-4.472, -15.749, 11.246], [-4.472, -19.249, 11.246], [-4.472, -22.749, 11.246], [-1.202, 0.0, 10.622], [-1.202, -3.5, 10.622], [-1.202, -7.0, 10.622], [-1.202, -10.499, 10.622], [-1.202, -13.999, 10.622], [-1.202, -17.499, 10.622], [-1.202, -20.999, 10.622], [-1.202, -24.499, 10.622], [-5.108, 0.0, 9.286], [-5.108, -3.5, 9.286], [-5.108, -7.0, 9.286], [-5.108, -10.499, 9.286], [-5.108, -13.999, 9.286], [-5.108, -17.499, 9.286], [-5.108, -20.999, 9.286], [-5.108, -24.499, 9.286], [-2.81, -26.249, 9.09], [-2.81, -1.75, 9.09], [-2.81, -5.25, 9.09], [-2.81, -8.75, 9.09], [-2.81, -12.249, 9.09], [-2.81, -15.749, 9.09], [-2.81, -19.249, 9.09], [-2.81, -22.749, 9.09], [-0.25, -26.249, 7.738], [-0.25, -1.75, 7.738], [-0.25, -5.25, 7.738], [-0.25, -8.75, 7.738], [-0.25, -12.249, 7.738], [-0.25, -15.749, 7.738], [-0.25, -19.249, 7.738], [-0.25, -22.749, 7.738], [-3.441, 0.0, 7.134], [-3.441, -3.5, 7.134], [-3.441, -7.0, 7.134], [-3.441, -10.499, 7.134], [-3.441, -13.999, 7.134], [-3.441, -17.499, 7.134], [-3.441, -20.999, 7.134], [-3.441, -24.499, 7.134]]}}], "notes_on_the_results": {"notes": ["the sheet is polar, so its ionisation energy and affinity are those of the side that faces the contact; on the free sheet's far side the vacuum level differs from that side's by −0.71 eV, in r²SCAN"]}, "run_times": ["starting structure from the learned potential PET-MAD, 2 runs (96 to 156 atoms): 67 to 121 s each on 16 vCPUs (AMD EPYC).", "r²SCAN+rVV10 relaxation in our DFT code, 2 runs (96 to 156 atoms): 713 to 3,451 s each on 60 vCPUs (AMD EPYC).", "r²SCAN+rVV10 single point in our DFT code, 2 runs (96 to 156 atoms): 145 to 302 s each on 60 vCPUs (AMD EPYC).", "r²SCAN+rVV10 single points on the whole and its two parts in our DFT code, 2 runs (96 to 156 atoms): 233 to 692 s each on 60 vCPUs (Intel Xeon)."]}